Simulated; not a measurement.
{"formula": "RbNa2Ag3Sb2", "space_group": "R-3m", "property": "refractive index and optical absorption", "method": {"name": "r²SCAN+rVV10 by independent particles, moved to HSE06's gap, without excitons, local fields, phonons or spin–orbit coupling", "program": "dft", "known_error": "In our tests on 54 crystals with direct gaps over 1.2 eV, it missed the refractive index measured below the gap by 3% on average, while Abbe numbers were about a quarter too high, and absorption near the edge was often only half the measured."}, "notes": ["If p, d or f levels of Sb form a band edge, spin–orbit coupling mixes them, which can shrink the spread between polarisations.", "The onsets share the error of HSE06's gap. In our tests on 80 compounds of Cu or Ag, HSE06 missed the measured gap by 0.35 eV on average, and was usually too narrow.", "Coordinates of k are in the reciprocal axes of the conventional cell.", "The remaining notes are on the crystal's structure and ground state.", "Without spin–orbit coupling, a narrow gap in r²SCAN+rVV10 of a compound of Sb, Te, Hg or Tl can be too wide as well as too narrow.", "With spin–orbit coupling a gap in r²SCAN+rVV10 is usually too narrow, so it needn't be nearer the real one than the gap without."], "caution": "Some of these results are doubtful; see the notes after them.", "values": {"refractive_index_at_long_wavelengths": 3.37, "electronic_permittivity": 11.4, "refractive_index_at_589_nm": 4.62, "refractive_index_at_589_nm_by_polarisation": {"across c": 4.25, "along c": 5.29}, "birefringence_at_long_wavelengths": 0.007, "birefringence_at_589_nm": 1.037, "abbe_number": null, "onset_of_direct_absorption_at_1_per_μm_eV": 1.01, "onset_above_band_gap_eV": 0.02, "onset_of_direct_absorption_at_10_per_μm_eV": 1.75, "direct_absorption_at_589_nm_per_μm": 27, "efficiency_of_an_ideal_solar_cell_0.5_μm_thick_by_direct_absorption_percent": 30.3}, "structure": {"cell": {"a": 5.804, "c": 22.419}, "sites": [["Rb", "3a", 0, 0, 0], ["Na", "6c", 0, 0, 0.4156], ["Ag", "9d", 0.5, 0, 0.5], ["Sb", "6c", 0, 0, 0.2623]], "relaxed_in": "r²SCAN+rVV10", "starting_structure": "a calculated one, made by putting other elements into a structure from the Materials Project or the Crystallography Open Database and relaxing it with the learned potential PET-OMat"}, "ground_state": {"method": "r²SCAN+rVV10", "program": "dft", "energy_above_hull_meV_per_atom": 0, "magnetic_order": "none"}, "notes_on_the_results": {"notes": ["Every transition is moved up by 0.23 eV, which makes the least direct gap 0.99 eV, as in HSE06. That is also its band gap, to within 0.02 eV.", "The transition across r²SCAN+rVV10's least direct gap, at the zone-boundary point k = (0, 0, 1.5), is allowed: its Kane energy 2|p|²/m is 4.48 eV, as a mean over polarisations (6.7 across c and 0.00 along c). That is summed over the 2 transitions within about 0.03 eV of the lowest.", "Some polarisation reaches 1 per μm at 1.00 eV, and at 1.83 eV all of them do, a spread of 0.84 eV. By axis, it is first reached at 1.00 eV across c and 1.83 eV along c.", "Up to 8 eV, the mean ε₂, smoothed by 0.1 eV, has a peak of 21 at 2.4 eV.", "Light of 589 nm lies above the direct gap, so the index there is the real part of a complex one, which we haven't tested and which can change fast with the wavelength. The mean index doesn't rise from 656 nm to 486, where it is 4.25 and 3.46, so it has no Abbe number.", "Sunlight (AM1.5G) offers 49.2 mA/cm² above the band gap of 0.98 eV, of which a film 500 nm thick on a mirror, with no reflection at its front, absorbs 47.5. With only the radiative loss of a perfect absorber with that gap, a film's efficiency would be 30.3%.", "Spin–orbit coupling, which is left out, narrows the least direct gap by 0.18 eV, and may move the onsets by as much."]}, "run_times": {"this_property": ["HSE06 single point with band energies (8 atoms, 108 k-points, bands at 3 k-points): 48 s on 16 vCPUs (Intel Xeon).", "r²SCAN+rVV10 single point with independent-particle optics (8 atoms, 196 k-points, 97 bands, k·p interpolation between the k-points): 66 s on 4 vCPUs (Intel Xeon).", "r²SCAN+rVV10 single point with independent-particle optics (8 atoms, 196 k-points, 1 k-point for the optics, 13 empty bands): 32 s on 4 vCPUs (Intel Xeon).", "Together these used 19 vCPU-minutes."]}}